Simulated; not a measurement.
{"formula": "Sr2CaWO6", "space_group": "Fm-3m", "property": "relaxed structure and formation energy", "method": {"name": "r²SCAN", "program": "dft", "known_error": "On oxides and halides in our tests, it missed measured formation enthalpies by 0.07 eV per atom and volumes by 1% on average. Its competing phases and elements may have used one too. Put on one zero, their energies agreed within 0.13 meV per atom in nine of ten, but about one magnetic run in fifty ended in another state."}, "notes": ["A learned potential took the relaxation's first steps, and DFT finished it. No distortion of lower symmetry was looked for, except any that an order of spins or orbitals brings, so the crystal may be unstable against one.", "The values with spin–orbit coupling rest on a further run, with no atom moved. All the others leave it out.", "The hull is built from a list of measured and predicted phases of these elements, in the same method. Most of those were relaxed by a learned potential and then loosely by DFT, which in a few left the potential's cell as it was.", "In our tests the cohesive energies of 22 transition metals missed by 0.4 eV per atom on average, and a compound carries its elements' errors in proportion.", "The formation energy is relative to fcc Sr (ferromagnetic in r²SCAN, unlike the real metal; the moments lower it by about 8 meV per atom), fcc Ca, bcc W and O₂ molecules.", "In a wide-gap oxide of Ti, V, Nb, Ta, Mo or W, the gap in r²SCAN is typically 0 to 15% below the measured edge of absorption, by our tests."], "caution": "Some of these results are doubtful; see the notes after them.", "structure": {"cell": {"a": 8.262}, "sites": [["Sr", "8c", 0.25, 0.25, 0.25], ["Ca", "4a", 0, 0, 0], ["W", "4b", 0.5, 0.5, 0.5], ["O", "24e", 0.2687, 0, 0]], "relaxed_in": "r²SCAN", "before_relaxation": {"source": "a calculated one from the Materials Project", "space_group": "Fm-3m", "cell": {"a": 8.375}, "sites": [["Sr", "8c", 0.25, 0.25, 0.25], ["Ca", "4a", 0, 0, 0], ["W", "4b", 0.5, 0.5, 0.5], ["O", "24e", 0.2677, 0, 0]]}}, "values": {"formation_energy_eV_per_atom": -2.991, "energy_above_hull_meV_per_atom": 68, "cohesive_energy_eV_per_atom": 6.06, "band_gap_eV": 3.27, "gap_is_direct": false, "least_direct_gap_eV": 3.34, "density_g_per_cm3": 5.83, "volume_Å3_per_atom": 14.1, "magnetic_order": "none", "formation_energy_with_spin_orbit_eV_per_atom": -2.986, "band_gap_with_spin_orbit_eV": 3.25, "least_direct_gap_with_spin_orbit_eV": 3.31, "dimensions_of_bonding": 3, "is_polar": false, "nearest_neighbours_Å": {"W–O": 1.91, "Ca–O": 2.22, "Sr–O": 2.93}, "neighbours": {"Sr": "12 O at 2.93 Å [SrO₁₂ cuboctahedron]", "Ca": "6 O at 2.22 Å [CaO₆ octahedron]", "W": "6 O at 1.91 Å [WO₆ octahedron]", "O": "1 W at 1.91 Å, 1 Ca at 2.22 Å and 4 Sr at 2.93 Å"}, "shortest_distances_of_other_pairs_Å": {"Sr–Ca": 3.58, "Sr–W": 3.58}, "lowest_mixture_of_other_formulas": [{"formula": "Sr3WO6", "space_group": "P1", "share_of_atoms": 0.667, "formation_energy_eV_per_atom": -2.994, "structure_is_from": "the Materials Project"}, {"formula": "Ca3WO6", "space_group": "R-3", "share_of_atoms": 0.333, "formation_energy_eV_per_atom": -3.067, "structure_is_from": "the Materials Project"}], "energy_above_that_mixture_meV_per_atom": 28}, "measured": ["Measured on Sr2CaWO6 (double perovskite, P21/c): band gap 3.51 eV (powder, optical gap quoted from earlier work).", "Measured on Sr2CaWO6 (P21/c): optical gap 3.6 eV (at room temperature, from the onset of optical absorption).", "Measured on Sr2CaWO6 (P21/c): volume 13.84 Å³/atom (293 K, diffraction)."], "notes_on_the_results": {"notes": ["The crystal lies 68 meV per atom above another structure of this formula, a measured one (COD 2104688) in space group P2_1/c. That structure has a formation energy of −3.058 eV per atom and 13.9 Å³ per atom, and is listed with 20 atoms in its primitive cell. On its own mesh of k-points, that structure's gap is 3.6 eV in r²SCAN.", "The Ca₃WO₆ in the mixture lies 8 meV per atom below a measured form, which is in space group P2_1/c (COD 1563081).", "No moments survive from a start with parallel spins.", "The band gap is indirect, from Γ to X. The least direct gap lies at X."]}, "run_times": {"relaxation_and_ground_state": ["The learned potential PET-MAD, first guess at the structure, which DFT may not use (10 atoms): 13 s on 4 vCPUs (AMD EPYC).", "r²SCAN single point, 3 runs (10 atoms): from 5 s (4×4×4 k-mesh) to 8 s (4×4×4 k-mesh, spin-polarised) on 4 vCPUs (AMD EPYC), summing to 20 s.", "r²SCAN relaxation (10 atoms, 4×4×4 k-mesh, 5 steps): 7 s on 4 vCPUs (AMD EPYC).", "r²SCAN single point with band energies, 3 runs (10 atoms, 4×4×4 k-mesh): from 6 s (bands at 33 k-points) to 6 s (bands at 6 k-points) on 4 vCPUs (AMD EPYC), summing to 18 s.", "r²SCAN+SOC single point with band energies (10 atoms, 4×4×4 k-mesh, bands at 7 k-points): 7 s on 4 vCPUs (AMD EPYC).", "Together these used 4.3 vCPU-minutes."]}}